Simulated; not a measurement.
{"formula": "PrCr2B6", "space_group": "Immm", "property": "vacancy", "of": {"defect": "Pr vacancy", "charge": 0}, "method": {"name": "r²SCAN supercell, relaxed in a fixed cell", "program": "our DFT code", "known_error": "In 25 pure metals the vacancy's energy was 0.3 eV from the measured one on average and up to 1.1 eV off; no alloy or metallic compound was checked, and of magnetic compounds only two oxides, whose O vacancies were 0.3 and 0.9 eV too high."}, "notes": ["It is in an antiferromagnetic supercell of 90 atoms that repeats every 9.5 Å.", "The 4f electrons of Pr are held in the core, so their moments are left out, and their number can't change beside a vacancy.", "In the compound the chemical potential of Pr is at most its element's, and wherever it is lower, the vacancy costs less by as much.", "The remaining notes are on the crystal's structure and ground state.", "Pr is calculated as trivalent, with its 4f electrons held in the core, so their moment and levels are left out. Its PAW file is pslibrary's, regenerated with an added f projector that was set by agreement with VASP.", "r²SCAN puts the magnetic metals Cr, Fe and Co too low in energy beside many of their compounds, so one that has been made can seem unstable, most of all where that element is among its competing phases.", "r²SCAN can give a metal moments that are too large, or that the real one lacks, and can choose the wrong order."], "values": {"formation_energy_with_its_atom_put_in_its_element_eV": 3.59, "the_same_with_no_atom_moved_eV": 4.1, "element_as": "double hcp Pr (space group P6_3/mmc)", "change_of_net_moment_without_4f_moments_muB": 0.1}, "structure": {"cell": {"a": 3.126, "b": 6.643, "c": 8.335}, "sites": [["Pr", "2a", 0, 0, 0], ["Cr", "4j", 0.5, 0, 0.3453], ["B", "4h", 0, 0.1374, 0.5], ["B", "8l", 0, 0.2337, 0.3022]], "relaxed_in": "r²SCAN", "starting_structure": "a calculated one from the Materials Project"}, "ground_state": {"method": "r²SCAN", "program": "our DFT code", "energy_above_hull_meV_per_atom": 27, "magnetic_order_without_4f_moments": "antiferromagnetic"}, "notes_on_the_results": {"notes": ["Relaxing moves the nearest atoms: 16 B by 0.01 Å inwards on average; 2 Pr by 0.21 Å inwards; 4 Cr by under 0.01 Å.", "A learned potential (PET-OMat) gave DFT its first guess, and found no other low minimum by pushing the atoms around this vacancy."]}, "run_times": {"this_property": ["The learned potential PET-OMat, relaxations of a supercell with a vacancy (89 atoms, 1 defect position): 23 s on 16 vCPUs (Intel Xeon).", "Our DFT code, r²SCAN relaxation in a fixed cell, 2 runs (3×3×3 k-mesh, spin-polarised): 86 s (90 atoms, 4 steps) and 91 s (89 atoms, 5 steps) on 16 vCPUs (AMD EPYC).", "Our DFT code, r²SCAN single point, 4 runs (spin-polarised): from 16 s (18 atoms, 135 k-points) to 7.2 min (89 atoms, 180 k-points) on 16 vCPUs, summing to 10 min.", "Together these used 3.6 vCPU-hours.", "Its runs, timed or not, include those on the perfect crystal, but not any shared ones behind its element's energy."]}}